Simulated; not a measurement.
{"property": "core-level binding energies and their shifts (XPS)", "surface": "bare TiN(100)", "species": "BMe3 (trimethylborane), adsorbed whole. 2 of its C are each bonded to 1 Ti of the surface; its B is bonded to 1 N of the surface.", "structure_from": "r²SCAN+rVV10 in our DFT code relaxed it, after a search with a learned potential. It's the lowest structure found in which the adsorbate stays whole, and its reactions, which may lead lower, weren't searched for. In that functional it lies at -1.04 eV from the clean slab and the free adsorbate.", "series": ["Core levels after adsorption of compounds of B on bare TiN(100), changing the ligands", "Core levels after adsorption of the compounds MMe3 on bare TiN(100), changing the central atom M", "Core levels after adsorption of BMe3 on the metals, nitrides and oxides that meet in selective deposition, changing the surface"], "slab": "The slab was cut from the bulk crystal, with 4 atomic layers. The lowest 2 are held at the bulk's places. Here its cell has 52 Ti, 52 N, B, 3 C and 9 H in all, on 1.16 nm², which makes 0.86 of the added species per nm².", "definition": "A binding energy is the energy that takes one electron out of that atom's core shell, with the other electrons relaxed and the nuclei held, as in the main line of an X-ray photoelectron spectrum (XPS). It counts from the Fermi level. For a shift from a gas, the clean face's work function is added. A shift is this line less the other, so that a positive one is a higher binding energy. Its initial-state part is the change in the depth of the shell's Kohn–Sham level without a hole, and its final-state part is the rest, which is negative where the hole is better screened. Satellites, multiplets and vibrations are left out.", "method": "Plane-wave PAW DFT in VASP 6.6.1, in r²SCAN, RPBE and PBEsol, all on that one structure, with a cutoff of 450 eV, real-space projectors, Gaussian smearing of 0.15 eV, a Γ-centred 3×3 mesh, and the Coulomb kernel cut off across the vacuum. The PAW files are Ti_sv, N_GW, B, C and H. Each energy is the difference of two self-consistent total energies, with and without the hole (ΔSCF). The hole is spherical and has no spin, and the rest of the core is frozen. The runs have no spin. The electron goes to the Fermi level. Our own classical correction, for a charge and its mirror image with the calculated dipole, takes out the repulsion of the hole's periodic images. Charges are Bader's, from critic2, and count the hole's own. They're only a rough guide to a shift, since a hole makes its atom's basin swell, and the border between two atoms of one element moves easily. So a species' gain of Bader electrons overstates what the hole draws from the slab, most of all where its atom is bonded to the surface. A bond here is a distance within about 0.4 Å of the sum of two covalent radii.", "scale": "The calculation gives only differences, so each functional is made to match one measured line of each element, which no shift depends on: B 1s at 199.98 eV in BCl3 gas (as given by Beach, 1985); C 1s at 290.84 eV in CH4 gas (as given by Wang and Chong, 2025); Ti 2p3/2 at 453.8 eV from the Fermi level in titanium (as given by the X-Ray Data Booklet); N 1s at 405.52 eV in NH3 gas (as given by Jana and Herbert, 2023).", "known_errors": "Our lab check was on faces of metals, clean and with atoms or small molecules. r²SCAN missed 19 measured shifts of the substrate's own top atoms by 0.07 eV on average, or 20% of their mean size (RPBE by 0.06 eV and PBEsol by 0.06 eV), and by 0.1 at most, and had the right sign in 15 of the 15 of 0.2 eV or more. It missed 34 binding energies by 0.20 eV on average, or 0.05% (RPBE by 0.26 eV and PBEsol by 0.27 eV), and by 0.7 at most. In a change of those from one species or surface to another it missed by 0.29 eV, or 23% of the changes' mean size. That met our own marks. It had no case like this one, with such a species on this sort of substrate, so these values' errors may be larger. The scale of Ti is set in a metallic crystal, and carries over to other materials less well. On such scales r²SCAN's binding energies of gases were off from measurements by -0.1 to +0.1 eV for Sn, -1.2 to -0.3 eV for Ti, -1.1 to -0.3 eV for Cr, +0.3 to +0.4 eV for Fe and +0.2 to +0.9 eV for Co (at most 0.3%), and no other element was tested. A distance between such a line and another element's has that error too, and shifts between like compounds should be surer. On the molecules by which we chose the PAW files, r²SCAN's shifts differed on average from those of all-electron PySCF, whose whole core relaxes, by 0.10 eV for B (3%; 5 molecules; 0.12 eV in the final-state part alone), 0.05 eV for C (1%; 10 molecules; 0.03 eV in the final-state part alone), 0.09 eV for Ti (3%; 3 molecules; 0.10 eV in the final-state part alone) and 0.04 eV for N (1%; 8 molecules; 0.02 eV in the final-state part alone). In tests on Al, Cu or Ru, a line moved by 0.02 eV on average and 0.07 at most with the holes twice as far apart, at the same coverage (6 holes, in PBEsol); by 0.01 eV on average and 0.02 at most with a finer k-mesh (6 holes, in PBEsol); by 0.04 eV on average and 0.14 at most with a cutoff of 600 eV and exact projectors (6 holes, in r²SCAN). At the top of a tall species the holes' distance moved one by 0.11 eV. No thicker slab of a metal was tested. No shift of a surface species from a free molecule was checked against measurements, and such a one also has the error of the face's vacuum level. The lines are for this coverage, and include the field of the species in the other cells. In three PBEsol tests outside metals, a quarter of the coverage moved a line by 0.14 to 0.37 eV, or 14 to 27% of the species' change to the vacuum level. A line also depends on its structure: bonds 0.02 Å shorter moved one molecule's Hf 4f by 0.22 eV.", "substrate": {"about": "Its own lines are of a hole in a supercell of 128 atoms of the bulk crystal, at the slab's calculated lattice. The scales' crystals have lattices of their own, so even a pure metal's line can differ a little from the one that sets its scale.", "binding_energy_eV": {"Ti 2p3/2": {"r²SCAN": 454.73, "RPBE": 454.75, "PBEsol": 454.76}, "N 1s": {"r²SCAN": 397.22, "RPBE": 397.22, "PBEsol": 397.43}}, "clean_face's_work_function_eV": {"r²SCAN": 2.71, "RPBE": 2.63, "PBEsol": 2.91}, "work_function_with_the_species_in_r²SCAN_eV": 2.88}, "lines": [{"line": "B 1s", "atom": "B1", "which_is": "B in BMe3, bonded to 3 C, and to N of the surface", "atoms_like_it_with_itself": 1, "bond_lengths_ang": {"C": [1.64, 1.65, 1.67], "surface N": [1.69]}, "height_over_the_clean_face's_outermost_heavy_atom_ang": 1.8, "doubt": "With a hole in every cell the work function is under 2 eV, so the species probably draws too many electrons. In one such test, putting the holes twice as far apart cut those by 30%, and the line by 0.11 eV.", "binding_energy_eV": {"r²SCAN": 190.12, "RPBE": 190.35, "PBEsol": 190.23}, "shifts": [{"from": "free BMe3's B bonded to 3 C", "eV": {"r²SCAN": -3.09, "RPBE": -3.19, "PBEsol": -3.03}, "initial-state_part_in_r²SCAN_eV": -0.09, "final-state_part_in_r²SCAN_eV": -3.0}], "in_r²SCAN": {"bader_charge_without_and_with_the_hole_e": [1.96, 0.28], "species'_gain_of_bader_electrons_with_the_hole": 0.8, "correction_for_the_hole's_images_already_included_eV": -0.04}}, {"line": "C 1s", "atom": "C2", "which_is": "C in BMe3, bonded to 3 H and B, and to Ti of the surface", "atoms_like_it_with_itself": 2, "bond_lengths_ang": {"H": [1.09, 1.09, 1.1], "B": [1.67], "surface Ti": [2.46]}, "height_over_the_clean_face's_outermost_heavy_atom_ang": 2.3, "doubt": "With a hole in every cell the work function is under 2 eV, so the species probably draws too many electrons. In one such test, putting the holes twice as far apart cut those by 30%, and the line by 0.11 eV.", "binding_energy_eV": {"r²SCAN": 284.66, "RPBE": 284.62, "PBEsol": 284.57}, "shifts": [{"from": "free BMe3's C bonded to 3 H and B", "eV": {"r²SCAN": -2.52, "RPBE": -2.64, "PBEsol": -2.47}, "initial-state_part_in_r²SCAN_eV": -0.08, "final-state_part_in_r²SCAN_eV": -2.44}], "in_r²SCAN": {"bader_charge_without_and_with_the_hole_e": [-0.68, -1.4], "species'_gain_of_bader_electrons_with_the_hole": 0.35, "correction_for_the_hole's_images_already_included_eV": -0.05}}, {"line": "C 1s", "atom": "C3", "which_is": "C in BMe3, bonded to 3 H and B", "atoms_like_it_with_itself": 1, "bond_lengths_ang": {"H": [1.1, 1.1, 1.11], "B": [1.64]}, "height_over_the_clean_face's_outermost_heavy_atom_ang": 2.5, "doubt": "With a hole in every cell the work function is under 2 eV, so the species probably draws too many electrons. In one such test, putting the holes twice as far apart cut those by 30%, and the line by 0.11 eV.", "binding_energy_eV": {"r²SCAN": 284.74, "RPBE": 284.68, "PBEsol": 284.63}, "shifts": [{"from": "free BMe3's C bonded to 3 H and B", "eV": {"r²SCAN": -2.44, "RPBE": -2.57, "PBEsol": -2.41}, "initial-state_part_in_r²SCAN_eV": -0.05, "final-state_part_in_r²SCAN_eV": -2.39}], "in_r²SCAN": {"bader_charge_without_and_with_the_hole_e": [-0.57, -1.34], "species'_gain_of_bader_electrons_with_the_hole": 0.39, "correction_for_the_hole's_images_already_included_eV": -0.04}}, {"line": "Ti 2p3/2", "atom": "Ti4", "which_is": "surface Ti bonded to 5 N, and to C of the species", "atoms_like_it_with_itself": 2, "bond_lengths_ang": {"N": [2.03, 2.07, 2.12, 2.14, 2.17], "species C": [2.64]}, "height_over_the_clean_face's_outermost_heavy_atom_ang": -0.1, "binding_energy_eV": {"r²SCAN": 454.78, "RPBE": 454.79, "PBEsol": 454.8}, "shifts": [{"from": "the substrate's own line", "eV": {"r²SCAN": 0.06, "RPBE": 0.04, "PBEsol": 0.04}, "initial-state_part_in_r²SCAN_eV": 0.16, "final-state_part_in_r²SCAN_eV": -0.1}], "in_r²SCAN": {"bader_charge_without_and_with_the_hole_e": [1.82, 1.45], "range_of_the_like_atoms'_initial-state_shifts_from_this_one_eV": [0.0, 0.07], "correction_for_the_hole's_images_already_included_eV": 0.0}}, {"line": "N 1s", "atom": "N5", "which_is": "surface N bonded to 5 Ti, and to B of the species", "atoms_like_it_with_itself": 1, "bond_lengths_ang": {"Ti": [2.16, 2.17, 2.18, 2.2, 2.26], "species B": [1.69]}, "height_over_the_clean_face's_outermost_heavy_atom_ang": 0.1, "binding_energy_eV": {"r²SCAN": 397.19, "RPBE": 397.19, "PBEsol": 397.39}, "shifts": [{"from": "the substrate's own line", "eV": {"r²SCAN": -0.03, "RPBE": -0.03, "PBEsol": -0.04}, "initial-state_part_in_r²SCAN_eV": -0.13, "final-state_part_in_r²SCAN_eV": 0.1}], "in_r²SCAN": {"bader_charge_without_and_with_the_hole_e": [-1.89, -1.55], "correction_for_the_hole's_images_already_included_eV": 0.0}}], "agreement_of_the_functionals": {"shifts_whose_sign_they_agree_on": 3, "shifts_whose_sign_they_disagree_on": 0, "other_shifts_within_0.1_eV_of_zero_in_one_or_more": 2, "their_mean_span": "0.10 eV, or 6% of the shifts' mean size"}, "clean_face's_top_atoms'_binding_energies_in_r²SCAN_eV": ["N bonded to 5 Ti, 0.0 Å deep: 396.83", "Ti bonded to 5 N, 0.2 Å deep: 454.80", "N bonded to 6 Ti, 2.2 Å deep: 397.44", "Ti bonded to 6 N, 2.2 Å deep: 454.55"], "structure": {"about": "In Å, with z along the outward normal. The atoms with lines are numbered, and the rest of the species and the slab's nearest atoms follow.", "cell_ang": [[10.77, 0.0, 0.0], [0.0, 10.77, 0.0], [0.0, 0.0, 20.0]], "atoms": ["B1 0.00 0.00 0.00", "C2 0.47 -1.51 0.53", "C3 1.05 1.04 0.70", "Ti4 -2.10 -0.16 -1.91", "N5 0.02 0.24 -1.67", "H 1.55 -1.72 0.49", "H -0.07 -2.42 0.21", "H 0.23 -1.47 1.60", "H 2.11 0.95 0.40", "H 0.80 2.10 0.59", "H 1.07 0.83 1.77", "C -1.50 0.27 0.62", "H -1.84 1.31 0.58", "H -1.44 0.01 1.69", "H -2.35 -0.36 0.29", "N -2.05 -0.16 -3.94", "N -4.13 -0.58 -1.80", "N -2.47 1.92 -1.84", "N -1.65 -2.25 -1.83", "Ti 0.43 -1.87 -1.90", "Ti 2.14 0.68 -1.93", "Ti -0.40 2.37 -1.96", "Ti 0.02 0.24 -3.93", "N 2.52 -1.41 -1.84", "N 1.68 2.75 -1.84", "N 0.85 -3.90 -1.82", "Ti -4.11 -0.58 -3.96", "Ti -1.63 -2.22 -3.95", "Ti -2.46 1.90 -3.96", "Ti -4.55 1.50 -1.96", "Ti -3.71 -2.66 -1.96", "N 4.17 1.09 -1.79", "N 0.43 -1.82 -3.94", "N 2.09 0.66 -3.94", "N -0.39 2.31 -3.95", "Ti -1.23 -4.33 -1.97", "Ti 2.93 -3.48 -1.97", "N -4.54 1.49 -3.95", "N -3.71 -2.65 -3.95"]}, "run_times": ["the ground state of a slab in VASP, in PBEsol and then RPBE and then r²SCAN (117 atoms): 2,671 s on 16 vCPUs (AMD EPYC).", "a core hole of a slab in VASP, in PBEsol and then RPBE and then r²SCAN, 5 runs (117 atoms): 2,604 to 3,876 s each on 16 vCPUs (AMD EPYC, Intel Xeon)."]}